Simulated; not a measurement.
{"formula": "Zn2SnSiN4", "space_group": "Pmn2_1", "property": "Seebeck coefficient against doping and temperature", "of": {"carriers": "electrons"}, "method": {"name": "Boltzmann equation at a constant relaxation time, on r²SCAN's bands with spin–orbit coupling", "program": "The DFT code and BoltzTraP2 26.3.1", "known_error": "In our only tests with gaps over 1 eV in r²SCAN, on three oxides and TiCoSb, whose gaps reach 2.2 eV, it fell short of all 14 measured coefficients, typically by a third."}, "notes": ["BoltzTraP2 interpolated the bands from 246 k-points that symmetry leaves distinct, and misses further points near the edges by about 1 meV.", "Each mass is that of one parabolic band with as many electrons and the same conductivity or Seebeck coefficient.", "The values without an axis are for grains of all orientations side by side.", "While one sign of carrier conducts, the coefficient depends on how the relaxation time changes with energy, and not on its length. The second set of values has scattering in proportion to the density of states, which in doped crystals missed measurements by more, nearly always falling short, and sometimes had the wrong sign.", "The highest power factor is sought among the dopings of 10¹⁷ to 10²¹ per cm³ that give the coefficient the carriers' own sign, and leave the Fermi level within 0.5 eV of the gap.", "Doping only moves the Fermi level in the static crystal's bands, which is crude at 10²¹ per cm³. Phonon drag and polarons are left out, and whether the crystal can be so doped or so heated isn't calculated.", "The remaining notes are on the crystal's structure and ground state.", "The gap in r²SCAN is typically 20 to 30% too narrow, by our tests."], "caution": "Some of these results are doubtful; see the notes after them.", "structure": {"cell": {"a": 6.348, "b": 5.623, "c": 5.256}, "sites": [["Zn", "4b", 0.2486, 0.1654, 0], ["Sn", "2a", 0, 0.347, 0.5001], ["Si", "2a", 0, 0.6733, 0.0013], ["N", "2a", 0, 0.3771, 0.8934], ["N", "2a", 0, 0.6765, 0.3331], ["N", "4b", 0.2246, 0.8224, 0.8881]], "relaxed_in": "r²SCAN", "starting_structure": "a calculated one from the Alexandria database"}, "values": {"net_doping_per_cm3": [1e+18, 1e+19, 1e+20, 1e+21], "seebeck_coefficient_microvolt_per_K": {"300 K": [-302, -128, -35, null], "600 K": [-394, -205, -69, null], "900 K": [-450, -257, -100, null]}, "seebeck_coefficient_with_scattering_by_density_of_states_microvolt_per_K": {"300 K": [-252, -89, -15, null], "600 K": [-339, -155, -32, null], "900 K": [-392, -200, -52, null]}, "seebeck_coefficient_by_axis_microvolt_per_K": {"a": {"300 K": [-303, -128, -35, null], "600 K": [-395, -206, -70, null], "900 K": [-451, -258, -102, null]}, "b": {"300 K": [-302, -128, -34, null], "600 K": [-393, -205, -68, null], "900 K": [-449, -256, -99, null]}, "c": {"300 K": [-302, -128, -34, null], "600 K": [-393, -204, -68, null], "900 K": [-449, -256, -99, null]}}, "conductivity_over_relaxation_time_1e18_per_ohm_m_s": {"300 K": [0.12, 1.2, 9.5, null], "600 K": [0.11, 1.1, 9.3, null], "900 K": [0.11, 1.0, 9.0, null]}, "conductivity_over_relaxation_time_by_axis_1e18_per_ohm_m_s": {"a": {"300 K": [0.13, 1.3, 11, null], "600 K": [0.12, 1.2, 10, null], "900 K": [0.12, 1.1, 10, null]}, "b": {"300 K": [0.11, 1.0, 8.2, null], "600 K": [0.098, 0.96, 8.0, null], "900 K": [0.092, 0.9, 7.8, null]}, "c": {"300 K": [0.12, 1.2, 9.7, null], "600 K": [0.12, 1.1, 9.5, null], "900 K": [0.11, 1.1, 9.2, null]}}, "undoped_seebeck_coefficient_microvolt_per_K": {"900 K": -617}, "undoped_seebeck_coefficient_with_scattering_by_density_of_states_microvolt_per_K": {"900 K": -877}, "undoped_seebeck_coefficient_by_axis_microvolt_per_K": {"a": {"900 K": -344}, "b": {"900 K": -856}, "c": {"900 K": -800}}, "undoped_conductivity_over_relaxation_time_1e18_per_ohm_m_s": {"900 K": 0.00039}, "undoped_conductivity_over_relaxation_time_by_axis_1e18_per_ohm_m_s": {"a": {"900 K": 0.00051}, "b": {"900 K": 0.0003}, "c": {"900 K": 0.00037}}, "undoped_carriers_of_each_sign_per_cm3": {"900 K": 3100000000000000.0}, "fermi_level_above_the_conduction_band_bottom_eV": {"300 K": [-0.02, 0.06, 0.3, null], "600 K": [-0.11, 0.03, 0.29, null], "900 K": [-0.21, -0.02, 0.28, null]}, "conductivity_mass_in_electron_masses": {"300 K": [0.23, 0.24, 0.3, null], "600 K": [0.25, 0.26, 0.3, null], "900 K": [0.27, 0.27, 0.31, null]}, "seebeck_mass_in_electron_masses": {"300 K": [0.22, 0.23, 0.25, null], "600 K": [0.23, 0.23, 0.25, null], "900 K": [0.24, 0.24, 0.26, null]}, "highest_power_factor_over_relaxation_time_1e10_W_per_m_K2_s": {"300 K": 1.9, "600 K": 5.2, "900 K": 9.4}, "doping_at_that_power_factor_per_cm3": {"300 K": 9e+18, "600 K": 3e+19, "900 K": 5e+19}, "seebeck_coefficient_at_that_power_factor_microvolt_per_K": {"300 K": -133, "600 K": -135, "900 K": -134}, "gap_of_these_bands_eV": 1.6}, "ground_state": {"method": "r²SCAN", "program": "dft", "energy_above_hull_meV_per_atom": 21, "magnetic_order": "none"}, "notes_on_the_results": {"notes": ["The bands have a gap of 1.60 eV, against a gap of 1.60 eV without spin–orbit coupling.", "Within 0.3 eV of their bottom, the conduction bands have minima at Γ (one valley).", "The undoped values hang on the gap, and the coefficient above all on the assumption that electrons and holes have the same relaxation time. At 900 K they hold only for a perfect crystal, since a real one's defects can outnumber so few carriers. At 900 K the coefficient can be tens of μV/K off, since the sums count no state over 18 kT from the Fermi level. At 300 and 600 K the gap is too wide for the sums to give them.", "A null Seebeck coefficient at one doping is where the Fermi level would lie over 0.5 eV beyond the gap, which wasn't calculated."]}, "run_times": {"this_property": ["r²SCAN+SOC single point with band energies, 3 runs (16 atoms, 48 k-points): from 20 s (bands at 45 k-points) to 35 s (bands at 107 k-points) on 16 vCPUs (AMD EPYC), summing to 87 s.", "BoltzTraP2, band interpolation and Boltzmann transport (16 atoms, 14 bands, 246 irreducible k-points): 6 s on 4 vCPUs (AMD EPYC).", "BoltzTraP2, band interpolation and search for valleys (16 atoms, 14 bands, 246 irreducible k-points): 3 s on 4 vCPUs (AMD EPYC).", "Together these used 24 vCPU-minutes."]}}